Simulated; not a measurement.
{"formula": "Rb2NbI6", "space_group": "C2/m", "property": "Bader charges", "method": {"name": "r²SCAN+rVV10, with Bader's analysis of the density", "program": "our DFT code", "known_error": "In our tests on over 100 crystals, our DFT code's and VASP's mean charges of an element differed by 0.01 e in the median, and by about 0.3 e at most, in perchlorates, where our DFT code's match a calculation with all the electrons."}, "notes": ["Sites are numbered by element in the order of the structure's list, and are given only where an element's atoms differ by 0.05 e or more.", "A Bader charge is not an oxidation state: in a salt it's usually smaller, and in an alloy it also counts how the atoms share the space.", "Our own script averages the atoms' charges, and gives any maximum of the density on a bond between two like atoms of a non-metal or metalloid to those atoms.", "The values leave out spin–orbit coupling.", "The remaining notes are on the crystal's structure and ground state.", "Without a U, the gap in r²SCAN+rVV10 of a compound with moments on an open d shell can be several times too narrow.", "r²SCAN+rVV10 can choose the wrong magnetic order, or give one to a crystal that really has none."], "caution": "The crystal's structure or ground state is in some doubt; see the notes after the results.", "values": {"mean_charges_e": {"Rb": 0.85, "Nb": 1.67, "I": -0.56}, "charges_of_unlike_sites_e": {"I1": -0.52, "I2": -0.59}, "mean_basin_volumes_Å3": {"Rb": 30.6, "Nb": 15.1, "I": 48.1}}, "structure": {"cell": {"a": 13.298, "b": 8.225, "c": 8.548, "beta": 128.71}, "sites": [["Rb", "4i", 0.2475, 0, 0.7292], ["Nb", "2a", 0, 0, 0], ["I", "4i", 0.2628, 0, 0.3116], ["I", "8j", 0.0343, 0.2414, 0.8013]], "relaxed_in": "r²SCAN+rVV10", "starting_structure": "a calculated one, made by putting other elements into a structure from the Materials Project or the Crystallography Open Database and relaxing it with the learned potential PET-OMat"}, "ground_state": {"method": "r²SCAN+rVV10", "program": "our DFT code", "energy_above_hull_meV_per_atom": 0, "magnetic_order": "antiferromagnetic", "kind_of_order_is_decided_in_this_method": false}, "notes_on_the_results": {"notes": ["The remaining notes are on the crystal's structure and ground state.", "The crystal's relaxation began in space group Fm-3m with 9 atoms in the primitive cell, and didn't keep that symmetry.", "The magnetic order is undecided, since the lowest states are too close to rank with confidence.", "The gap depends on the order: in r²SCAN+rVV10 and on the same k-points, another state, with a net moment of 1.0 μB per formula unit, has a gap that is 0.18 eV narrower.", "The ground state's band edges weren't searched for again with spin–orbit coupling, so its gap with that may be too wide."]}, "run_times": {"this_property": ["Our DFT code, r²SCAN+rVV10 single point with Bader charges (36 atoms, 36 k-points, spin-polarised): 3.3 min on 16 vCPUs (AMD EPYC)."]}}